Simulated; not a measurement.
{"formula": "C15H9F5N2O2", "space_group": "P-1", "property": "spin–orbit splittings at the band edges", "method": {"name": "r²SCAN with spin–orbit coupling", "program": "dft", "known_error": "In our tests on 11 semiconductors with no atom heavier than tellurium, r²SCAN's split-off energies were typically 5% under the measured ones (in Carrier and Wei, arXiv:cond-mat/0403409), while its gaps are usually too narrow, and its spin splittings have had only one test against measurement (Sakano et al., arXiv:1205.3005)."}, "notes": ["The bands, and so the gap, were made self-consistent with spin–orbit coupling, with no atom moved.", "The crystal has an inversion, which with time reversal keeps every level twofold, so no band's spins are split.", "Coordinates of k are in the reciprocal axes of the conventional cell.", "The remaining notes are on the crystal's structure and ground state.", "In a crystal of molecules, the gap in r²SCAN+rVV10 was typically 35 to 45% narrower than by G₀W₀ in our tests."], "structure": {"cell": {"a": 6.002, "b": 6.95, "c": 15.426, "alpha": 93.54, "beta": 96.28, "gamma": 92.44}, "sites": [["C", "2i", 0.0328, 0.2449, 0.3035], ["C", "2i", 0.0409, 0.7574, 0.3617], ["C", "2i", 0.0582, 0.2507, 0.2147], ["C", "2i", 0.0643, 0.7628, 0.2732], ["C", "2i", 0.1263, 0.8252, 0.8538], ["C", "2i", 0.2016, 0.3089, 0.3685], ["C", "2i", 0.1879, 0.7609, 0.0873], ["C", "2i", 0.2203, 0.808, 0.4252], ["C", "2i", 0.2663, 0.3227, 0.1952], ["C", "2i", 0.2725, 0.8196, 0.2481], ["C", "2i", 0.2866, 0.8119, 0.0043], ["C", "2i", 0.4054, 0.3806, 0.3466], ["C", "2i", 0.4274, 0.8631, 0.3993], ["C", "2i", 0.4368, 0.3882, 0.2592], ["C", "2i", 0.454, 0.8687, 0.3114], ["H", "2i", 0.076, 0.274, 0.7758], ["H", "2i", 0.048, 0.6132, 0.9342], ["H", "2i", 0.1205, 0.288, 0.6189], ["H", "2i", 0.1991, 0.8022, 0.4938], ["H", "2i", 0.3072, 0.9686, 0.0029], ["H", "2i", 0.3856, 0.089, 0.7095], ["H", "2i", 0.4545, 0.7546, 0.0052], ["H", "2i", 0.4619, 0.9064, 0.1528], ["H", "2i", 0.4295, 0.1006, 0.5524], ["O", "2i", 0.0133, 0.6613, 0.085], ["O", "2i", 0.2538, 0.9622, 0.841], ["N", "2i", 0.1383, 0.7384, 0.9291], ["N", "2i", 0.3135, 0.8353, 0.1606], ["F", "2i", 0.1599, 0.8177, 0.6703], ["F", "2i", 0.1674, 0.3058, 0.4522], ["F", "2i", 0.3124, 0.329, 0.1123], ["F", "2i", 0.3706, 0.5382, 0.7632], ["F", "2i", 0.4325, 0.5586, 0.5914]], "relaxed_in": "r²SCAN+rVV10", "starting_structure": "a measured one from the Crystallography Open Database"}, "values": {"r²SCAN_gap_without_the_coupling_eV": 3.36, "r²SCAN_gap_with_the_coupling_eV": 3.36, "valence_top_at": "Γ", "conduction_bottom_at": "zone-boundary point k = (0.5, −0.5, 0)", "valence_spin_splitting_meV": 0, "valence_spin_splitting_coefficient_α_eV_Å": 0, "conduction_spin_splitting_meV": 0, "conduction_spin_splitting_coefficient_α_eV_Å": 0}, "ground_state": {"method": "r²SCAN+rVV10", "program": "dft", "energy_above_hull_meV_per_atom": 313, "magnetic_order": "none"}, "notes_on_the_results": {"notes": ["Without the coupling, neither edge is a threefold level that lies clear of the other bands, so no split-off energy is given.", "The remaining notes are on the crystal's structure and ground state.", "Its volume ends 8% smaller than in the measured structure from which it began. The calculation leaves out thermal and zero-point expansion."]}, "run_times": {"this_property": ["r²SCAN single point, 2 runs (66 atoms): 7 s (16 k-points) and 18 s (60 k-points) on 16 vCPUs (AMD EPYC).", "r²SCAN single point with band energies, 2 runs (66 atoms, 16 k-points): 14 s (bands at 30 k-points) and 35 s (bands at 61 k-points) on 16 vCPUs.", "r²SCAN+SOC single point with band energies (66 atoms, 16 k-points, with a search for the band edges over many further k-points): 32 s on 16 vCPUs (AMD EPYC).", "Together these used 28 vCPU-minutes."]}}